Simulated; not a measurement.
{"formula": "Fe4Ni5Rh4", "space_group": "I4/m", "property": "magnetic ground state among collinear orders", "method": {"name": "r²SCAN", "program": "dft", "known_error": "On metals of V to Ni other than oxides and halides in our tests, it told rightly whether a magnet has a net moment or is an antiferromagnet in 82 of 96, made strong magnets' net moments 14% too large on average, and gave moments to 13 of 22 that have no magnetic order. Its competing phases and elements may have used any of our builds. Put on one zero, their energies agreed within 0.13 meV per atom in nine of ten, but about one magnetic run in fifty ended in another state."}, "notes": ["The moments are spins alone, and a site's is that within a sphere whose radius is about 0.4 of its atom's shortest bond.", "A label such as Ni1 counts that element's sites, in the structure's order.", "Moments that are too large can reverse the polarisation's sign, as they do in iron.", "r²SCAN puts the magnetic metals Cr, Fe and Co too low in energy beside many of their compounds, so one that has been made can seem unstable, most of all where that element is among its competing phases.", "In our tests r²SCAN made most magnetic metals' net moments too large, a few by over half. A weak moment can be several times too large, and even a large one may not be real."], "caution": "Some of these results are doubtful; see the notes after them.", "structure": {"cell": {"a": 9.268, "c": 3.699}, "sites": [["Fe", "8h", 0.143, 0.2224, 0], ["Ni", "2a", 0, 0, 0], ["Ni", "8h", 0.3177, 0.4568, 0], ["Rh", "8h", 0.0906, 0.6208, 0]], "relaxed_in": "r²SCAN", "starting_structure": "a calculated one from the Alexandria database"}, "values": {"magnetic_order": "ferromagnetic", "kind_of_order_is_decided_in_this_method": true, "net_moment_μB_per_formula_unit": 19.62, "magnetisation_T": 1.44, "site_moments_μB": {"Fe": 3.23, "Ni1": 0.87, "Ni2": 0.88, "Rh": 0.79}, "spin_polarisation_at_fermi_level_percent": -24, "list_of_orders": [{"order": "parallel spins", "energy_meV_per_magnetic_atom": 0}, {"order": "spins opposed in half of the Fe–Fe pairs at 2.76 Å, none at 3.47 Å and none at 3.70 Å", "energy_meV_per_magnetic_atom": 22}, {"order": "spins opposed in none of the Fe–Fe pairs at 2.76 Å, half at 3.47 Å and none at 3.70 Å", "energy_meV_per_magnetic_atom": 63}, {"order": "spins opposed in all of the Fe–Fe pairs at 2.76 Å, none at 3.47 Å and none at 3.70 Å", "energy_meV_per_magnetic_atom": 76}]}, "ground_state": {"method": "r²SCAN", "program": "dft", "energy_above_hull_meV_per_atom": 54}, "notes_on_the_results": {"notes": ["By their coarse meshes of k-points, the list's energies can be several meV off.", "The polarisation is averaged over about 0.1 eV, and is negative since it favours the minority spin.", "This is the lowest state found from 12 collinear starts. The list's distances and energies, per Fe or Ni atom, are from rougher runs with fewer k-points, on the structure relaxed from parallel spins. With the two compared states relaxed and with the full k-points, the best other state lies 21 meV per Fe or Ni atom higher. The list leaves out further states, from +95 up.", "The ground state leaves out spin–orbit coupling, which is strong on Rh, and can change or remove the moments, and with them the order and any gap."]}}